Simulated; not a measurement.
{"formula": "TeSe2", "space_group": "P1", "property": "electronic permittivity and Born charges", "method": {"name": "HSE06 perturbation theory, with the ions held, on the structure from r²SCAN+rVV10", "program": "dft", "known_error": "In our tests of HSE06 on 19 crystals without moments, the electronic permittivity was typically 2% from the measured one, and at worst 35% too low."}, "notes": ["The structure's stability wasn't tested in HSE06.", "The values leave out spin–orbit coupling.", "The remaining notes are on the crystal's structure and ground state.", "Without spin–orbit coupling, a narrow gap in r²SCAN+rVV10 of a compound of Sb, Te, Hg or Tl can be too wide as well as too narrow."], "caution": "Some of these results are doubtful; see the notes after them.", "structure": {"cell": {"a": 4.347, "b": 5.297, "c": 7.586, "alpha": 90.43, "beta": 90.72, "gamma": 90.34}, "sites": [["Te", "1a", 0, 0, 0], ["Te", "1a", 0.4134, 0.6482, 0.1375], ["Se", "1a", 0.3912, 0.3296, 0.8771], ["Se", "1a", 0.5907, 0.9794, 0.5094], ["Se", "1a", 0.9226, 0.6515, 0.6199], ["Se", "1a", 0.9254, 0.3112, 0.4011]], "relaxed_in": "r²SCAN+rVV10", "starting_structure": "a calculated one from the Alexandria database"}, "values": {"electronic_permittivity": null, "refractive_index": null, "principal_refractive_indices": null, "birefringence": null, "reflectance_below_the_gap": null, "electronic_polarisability_Å3_per_formula_unit": null, "electronic_permittivity_tensor": null, "born_charges_e": null}, "ground_state": {"method": "r²SCAN+rVV10", "program": "dft", "energy_above_hull_meV_per_atom": 21, "magnetic_order": "none"}, "notes_on_the_results": {"notes": ["Those differ slightly, which adds to the error of any difference between the runs, and can by itself fail a check.", "The numbers that follow are only as calculated, and are too unsure to count as results. The response to a field didn't converge with the k-points of our usual mesh, and no finer one was run.", "Electronic permittivity ε∞, with the ions held: principal values of 10.23, 10.68 and 15.15, with a mean of 12.02. Well below the gap and above the vibrations, the mean gives a refractive index of 3.468, and the birefringence is 0.694.", "Born charges in e, as means over directions: Te1 +1.22 (principal values −2.04, +1.72 and +3.98), Te2 +0.18 (principal values −2.28, +0.69 and +2.13), Se1 −1.51 (principal values −2.35, −1.90 and −0.28), Se2 −0.38 (principal values −1.32, −0.19 and +0.38), Se3 +0.30 (principal values −1.29, +0.70 and +1.51), Se4 +0.18 (principal values −1.55, +0.70 and +1.41).", "Where the gap without exact exchange is narrow or closed, as it is here, HSE06's electronic permittivity can be far off.", "The remaining notes are on the crystal's structure and ground state.", "The crystal lies 21 meV per atom above another structure of this formula, one from the Materials Project in space group C2."]}, "run_times": {"this_property": ["HSE06 single point (6 atoms, 48 k-points): 28 s on 16 vCPUs (Intel Xeon).", "HSE06 DFPT permittivity and Born charges with their ground state (6 atoms, 48 k-points): 14 min on 16 vCPUs (Intel Xeon).", "r²SCAN DFPT permittivity and Born charges with their ground state (6 atoms, 48 k-points): 57 s on 16 vCPUs (Intel Xeon).", "r²SCAN DFPT permittivity and Born charges with their ground state (6 atoms, 224 k-points, 630-point k-mesh for the density and further k-points of its own for the field's response): 2.1 min on 16 vCPUs (Intel Xeon).", "Together these used 4.6 vCPU-hours."]}}